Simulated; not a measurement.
{"formula": "Ca3Pt7Al2", "space_group": "R-3m", "property": "surface energy and work function", "of": {"face": "(0 0 0 1)", "terminations": ["Pt, with Ca at 0.66 Å beneath it as cut", "Ca, with 3 Pt at 1.55 Å beneath it as cut"]}, "method": {"name": "r²SCAN on a slab", "program": "dft", "known_error": "In our r²SCAN tests, work functions were 0.2 eV too low on average and up to 0.7 (37 faces of 16 crystals), and five elements' mean surface energies within 21% of measurement; compounds' are untested."}, "notes": ["The surface stress is rough: in our test on one face of a metal, it went from 0.8 to 1.9 N/m with the mesh and the thickness.", "The cut breaks 34.0 Ca–Pt (3.26 to 3.28 Å), 11.3 Ca–Ca (3.45 Å) and 11.3 Pt–Pt (2.73 Å) bonds per nm², for the two new faces together.", "The slab's two sides differ, so its energy and stress are their means, and any pair of numbers is in the order of the terminations.", "The slab is bare and stoichiometric. A learned potential (PET-OMat) chose its cut and starting positions, from which r²SCAN relaxed it, with its middle held. A reconstruction may have been missed, and no other thickness was tried.", "The values leave out spin–orbit coupling."], "structure": {"cell": {"a": 5.528, "c": 24.8}, "sites": [["Ca", "3a", 0, 0, 0], ["Ca", "6c", 0, 0, 0.1401], ["Pt", "3b", 0, 0, 0.5], ["Pt", "18h", 0.166, 0.834, 0.2558], ["Al", "6c", 0, 0, 0.3338]], "relaxed_in": "r²SCAN", "starting_structure": "a guess, made by putting other elements into another crystal's structure, and relaxing or resizing it with learned potentials", "slab": {"atoms": 24, "thickness_A": 16.5, "surface_cell": {"a": 5.53, "b": 5.53, "gamma": 120.0}}}, "values": {"mean_surface_energy_J_per_m2": 1.36, "work_function_eV": [3.89, 2.31], "mean_tensile_surface_stress_averaged_over_directions_N_per_m": 1.6, "outer_atoms_move_out_from_slab_middle_A": [{"Pt": -0.02}, {"Ca": -0.29}]}, "ground_state": {"method": "r²SCAN", "program": "dft", "energy_above_hull_meV_per_atom": 5, "magnetic_order": "none"}, "notes_on_the_results": {"notes": ["Another cut of this face gives 1.32 J/m²."]}, "run_times": {"this_property": ["The learned potential PET-OMat, first guess at the structure, which DFT may not use (12 atoms): 7 s on 4 vCPUs (AMD EPYC).", "The learned potential PET-OMat, screening and relaxations of candidate slabs, 3 runs (at most 112 atoms): from 69 s (1 face) to 5.0 min (13 faces) on 16 vCPUs (AMD EPYC), summing to 7.5 min.", "r²SCAN relaxation in a fixed cell, 5 runs (cell with vacuum): from 34 s (24 atoms, 49 k-points, 6 steps) to 4.1 min (72 atoms, 20 k-points, 5 steps) on 16 vCPUs, summing to 10 min.", "r²SCAN single point, 10 runs: from 16 s (24 atoms, 100 k-points, cell with vacuum) to 5.2 min (24 atoms, 490 k-points) on 16 vCPUs, summing to 17 min.", "Together these used 9.4 vCPU-hours.", "These runs were for 5 cuts of its faces together."]}}